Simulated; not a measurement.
{"formula": "TlMnPuS3", "space_group": "P2_1/m", "property": "effective masses", "method": {"name": "r²SCAN+rVV10 without spin–orbit coupling or phonons, as the bare bands' conductivity masses, averaged over each edge's carriers at 300 K", "program": "The DFT code and BoltzTraP2 26.3.1", "known_error": "We have no test on magnets or on bands as narrow as its electrons', whose masses depend strongly on the functional, and whose real carriers often hop as small polarons."}, "notes": ["A carrier's mass is the harmonic mean over directions.", "The distance to the next band is the least at one k-point, among the states within 0.1 eV of the edge.", "The moments are held in their order, which a real crystal may have lost at 300 K. Another order, even of nearly the same energy, can halve or double a heavy mass.", "Values are capped at 50 mₑ. A heavier mass is only rough, and the interpolation's noise can make it far too light.", "In reality an actinide's 5f bands are much changed by spin–orbit coupling and by correlation, which are left out, so the figures for any edge that is made of them are only a rough guide.", "The remaining notes are on the crystal's structure and ground state.", "A partly filled 5f shell has several states in r²SCAN, and a calculation can end in one that is up to 0.1 eV per atom above the lowest, with another gap and another ranking of the magnetic orders.", "r²SCAN puts the filled 5f levels of plutonium too high and the empty ones too low, so the real gap may be much wider than r²SCAN's.", "r²SCAN+rVV10 can choose the wrong magnetic order, or give one to a crystal that really has none."], "caution": "Some of these results are doubtful; see the notes after them.", "values": {"electron_mass_mₑ": 14, "electron_masses_by_direction_mₑ": {"along b": 5.2, "along c": "over 50", "normal to the bc plane": "over 50"}, "electron_density_of_states_mass_mₑ": 12, "effective_density_of_conduction_states_at_300_K_per_cm3": 9.8e+20, "distance_to_the_next_conduction_band_of_its_spin_eV": 0.0, "hole_mass_mₑ": 1.8, "hole_masses_by_direction_mₑ": {"along b": 0.59, "at 3° from c": "over 50", "at 3° from the normal to the bc plane": "over 50"}, "hole_density_of_states_mass_mₑ": 3.9, "effective_density_of_valence_states_at_300_K_per_cm3": 1.9e+20, "distance_to_the_next_valence_band_of_its_spin_eV": 0.24}, "structure": {"cell": {"a": 8.648, "b": 4.106, "c": 9.176, "beta": 103.83}, "sites": [["Tl", "2e", 0.1971, 0.25, 0.2166], ["Mn", "2e", 0.0778, 0.25, 0.6012], ["Pu", "2e", 0.6678, 0.25, 0.1487], ["S", "2e", 0.1185, 0.25, 0.8649], ["S", "2e", 0.5468, 0.25, 0.8429], ["S", "2e", 0.8074, 0.25, 0.466]], "relaxed_in": "r²SCAN+rVV10", "starting_structure": "a calculated one from the Alexandria database"}, "ground_state": {"method": "r²SCAN+rVV10", "program": "dft", "energy_above_hull_meV_per_atom": 41, "magnetic_order": "antiferromagnetic"}, "notes_on_the_results": {"notes": ["Electrons: 5.16 mₑ along b, 50 along c and 540 normal to the bc plane, with a harmonic mean of 13.9. Their density-of-states mass, with all bands and valleys, is 11.5 mₑ. At the edge's own wavevector, the next band of its spin lies 0.02 eV higher. Among the states within 0.1 eV of the edge, that vertical distance falls to zero.", "Holes: 0.59 mₑ along b, 420 at 3° from c and 2100 at 3° from the normal to the bc plane, with a harmonic mean of 1.78. Their density-of-states mass, with all bands and valleys, is 3.88 mₑ. At the edge's own wavevector, the next band of its spin lies 0.32 eV lower. Among the states within 0.1 eV of the edge, that vertical distance falls to about 0.24 eV.", "The gap of these bands, 0.59 eV, is well under HSE06's, 2.13, so their edges may be other states than the real ones, or have other shapes.", "The real crystal may be a metal, without these band edges.", "The magnetic cell is twice as large as the crystal's primitive cell. That folds the bands, so the next band can be the same one, brought from another wavevector.", "The remaining notes are on the crystal's structure and ground state.", "The ground state's moments on plutonium are the spins alone, without the orbital moments that spin–orbit coupling brings. The real moments on plutonium, and their order, may be quite different, or they may vanish."]}, "run_times": {"this_property": ["r²SCAN+rVV10 single point with band energies, 6 runs (24 atoms, 72 k-points, spin-polarised): from 2.8 min (bands at 2 k-points) to 16 min (bands at 320 k-points) on 16 vCPUs (Intel Xeon), summing to 51 min.", "BoltzTraP2, band interpolation and Boltzmann transport (24 atoms, 18 bands, 288 irreducible k-points): 5 s on 4 vCPUs (AMD EPYC).", "Together these used 14 vCPU-hours."]}}